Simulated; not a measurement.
{"formula": "K2NaCuF6", "space_group": "Fm-3m", "property": "effective masses", "method": {"name": "r²SCAN without spin–orbit coupling or phonons, as the bare bands' conductivity masses, averaged over each edge's carriers at 300 K", "program": "The DFT code and BoltzTraP2 26.3.1", "known_error": "We have no test on magnets or on bands as narrow as its electrons' and holes', whose masses depend strongly on the functional, and whose real carriers often hop as small polarons."}, "notes": ["The distance to the next band is the least at one k-point, among the states within 0.1 eV of the edge.", "The masses are averaged over magnetic domains.", "The moments are held in their order, which a real crystal may have lost at 300 K. Another order, even of nearly the same energy, can halve or double a heavy mass.", "The remaining notes are on the crystal's structure and ground state.", "r²SCAN can choose the wrong magnetic order, or give one to a crystal that really has none."], "caution": "Some of these results are doubtful; see the notes after them.", "values": {"electron_mass_mₑ": 4.7, "electron_density_of_states_mass_mₑ": 5.5, "effective_density_of_conduction_states_at_300_K_per_cm3": 3.3e+20, "distance_to_the_next_conduction_band_of_its_spin_eV": 0.07, "hole_mass_mₑ": 13, "hole_density_of_states_mass_mₑ": 14, "effective_density_of_valence_states_at_300_K_per_cm3": 1.3e+21, "distance_to_the_next_valence_band_of_its_spin_eV": 0.0}, "structure": {"cell": {"a": 8.187}, "sites": [["K", "8c", 0.25, 0.25, 0.25], ["Na", "4a", 0, 0, 0], ["Cu", "4b", 0.5, 0.5, 0.5], ["F", "24e", 0.2695, 0, 0]], "relaxed_in": "r²SCAN", "starting_structure": "a calculated one from the Materials Project"}, "ground_state": {"method": "r²SCAN", "program": "dft", "energy_above_hull_meV_per_atom": 0, "magnetic_order": "antiferromagnetic"}, "notes_on_the_results": {"notes": ["The gap of these bands, 2.12 eV, is well under HSE06's, 4.17, but HSE06 can overstate the gaps of such compounds, so either may be the nearer.", "The magnetic cell is twice as large as the crystal's primitive cell. That folds the bands, so the next band can be the same one, brought from another wavevector.", "The remaining notes are on the crystal's structure and ground state.", "Without a U, the gap in r²SCAN of a compound with moments on an open d shell can be several times too narrow."]}, "run_times": {"this_property": ["r²SCAN single point with band energies, 5 runs (20 atoms, 216 k-points, spin-polarised): from 11 s (bands at 1 k-point) to 54 s (bands at 320 k-points) on 16 vCPUs (AMD EPYC), summing to 2.5 min.", "BoltzTraP2, band interpolation and Boltzmann transport (20 atoms, 8 bands, 200 irreducible k-points): 4 s on 4 vCPUs (AMD EPYC).", "Together these used 41 vCPU-minutes."]}}